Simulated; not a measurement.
{"material": "amorphous SiO₂/largely crystalline HfO₂ with an oxide layer of 75% Ti and 25% Nb", "family": "dipole layers between amorphous silica and largely crystalline hafnia", "design": {"dopant": "Ti", "codopant": "Nb", "share": 25}, "added_cations_1e14_per_cm2": {"Nb": 1.81, "Ti": 5.44}, "method": "Learned potentials made this structure. NEP89 quenched the two films, and PET-MAD relaxed them, and then, with every mass set to 25 u, melted the middle of the stack at 5000 K, held it at 3200 K for 4.5 ps, cooled it to 1400 K in 9 ps and then to 100 K, and relaxed it. r²SCAN at 500 eV (PAW, Γ point, dipole correction) then relaxed it for up to 12 steps, towards 0.12 eV/Å. Atoms tagged 0 stayed where the potentials put them, and those tagged 2 moved as one body. The undoped stacks' and crystalline oxides' values were calculated beforehand in the DFT code, with the same PAW files. A threshold shift is the vacuum step of a blank, which is the same stack with a layer of HfO₂, less this stack's.", "check_against_measurements": "This method missed its check: for six elements, differences between mean shifts were 0.32 V off, where 0.25 was allowed and predicting no change gives 0.44. That supports a large change's direction, and not its size. The other quantities are unchecked. No measured shift was compared for Nb. Measured with Ti alone, in other stacks: about +0.25 V for 1 nm of its oxide (Maeng et al., Applied Physics Letters 96, 082905, 2010).", "limits": "There is no silicon channel, gate metal or fixed charge, and the layer was put at the interface by hand. The potentials have no explicit long-range electrostatics. PET-MAD's energies favour large dipoles more than r²SCAN's do, so it probably exaggerates differences between layers. The slab's free faces can set its gap. The melt's height is fixed by an assumed volume for each oxide, which the added thickness mostly repeats.", "note": "This is one small glass. Its step scatters from glass to glass by 0.6 to 1.2 V, depending on the layer, so only the mean of many is a prediction. A state's shares are as the DFT code divides it among the atoms, and another division would give other shares.", "zero_of_the_shifts": "The blank only adds HfO₂ to HfO₂, which should shift nothing, yet its vacuum step lies 0.26 ± 0.05 V from that of the stack with no layer, for an unknown cause. So the zero of these shifts is unsure by about that much, and those from the blank were mostly more negative than the measured ones. This layer's mean shift is negative from the blank and positive from the stack with no layer, so the calculation doesn't show which way it moves a threshold.", "threshold_shift_of_all_cells_V": {"mean": -0.107, "standard_error": 0.066, "cells": 125, "mean_from_the_stack_with_no_layer": 0.155}, "r2SCAN": {"vacuum_step_hafnia_less_silica_eV": -1.304, "slab_gap_eV": 2.886, "highest_filled_state_shares": {"O": 0.95, "Si": 0.0, "Hf": 0.04, "Ti": 0.0, "Nb": 0.0}, "lowest_empty_state_shares": {"O": 0.27, "Si": 0.0, "Hf": 0.02, "Ti": 0.16, "Nb": 0.55}, "threshold_shift_V": -0.196, "largest_force_left_eV_per_angstrom": 0.071, "dopants": {"Nb": {"effective_coordination_number": 4.83, "oxygen_bond_angstrom": 1.929, "share_of_its_oxygens_on_Si": 0.22, "share_of_its_oxygens_on_Hf": 0.56}, "Ti": {"effective_coordination_number": 4.22, "oxygen_bond_angstrom": 1.854, "share_of_its_oxygens_on_Si": 0.41, "share_of_its_oxygens_on_Hf": 0.41}}, "Si_O_Si_bridges": 42, "oxygens_on_one_Si": 12, "O_O_bonds": 0}, "structure_from_the_learned_potentials": {"cell_angstrom": [10.5, 10.5, 29.0], "elements": "O Si O O O O Si O O O Si O O O Si O O Si O Si O Si O O O Si O Si Si O Si Si O O O O Si O O O O O Si O O O O O Si Si Si Si O O O O O O O O Si O O Si Si Si O O Si O Si O O Hf O Hf Hf Hf Hf O Hf O Hf Hf O O Hf O Hf O Hf O Hf O O Hf O O O Hf O Hf O O O O O O O O O O Hf O O O O O O O O O O O Hf Hf Hf O Hf O O Hf O O O O Hf O Hf O Hf O O O Ti O O Ti O Ti O O O O O O Nb O Ti O Nb O Ti O O O O Ti O", "tags": "0101000010011010010001010111010000100011110111101101010110111110100100111122112212211212121122221111122122211221212221111222122111121211122221211111111111111111111111111", "positions_angstrom": [[2.121, 7.28, 5.15], [7.128, 7.771, 9.514], [10.264, 1.556, 7.885], [4.32, 1.462, 12.043], [2.691, 8.242, 7.639], [8.355, 8.876, 6.704], [4.831, 10.38, 6.034], [0.05, 10.174, 5.924], [4.908, 3.77, 13.263], [6.27, 8.581, 8.272], [0.687, 0.964, 6.661], [3.493, 0.644, 9.816], [1.216, 2.812, 9.997], [10.127, 7.461, 5.521], [9.424, 1.449, 12.415], [0.096, 8.623, 7.937], [5.405, 4.219, 6.3], [4.442, 5.129, 9.844], [1.073, 3.748, 7.49], [0.381, 2.865, 8.644], [3.674, 9.359, 5.455], [8.879, 5.188, 9.788], [3.021, 3.514, 5.627], [8.452, 8.683, 9.815], [0.8, 4.905, 5.166], [4.692, 7.318, 14.792], [10.072, 5.381, 13.649], [4.321, 3.084, 11.937], [0.868, 6.426, 5.734], [5.056, 3.83, 10.662], [1.425, 3.586, 5.914], [3.498, 0.993, 8.256], [4.831, 1.484, 5.559], [4.603, 10.494, 7.626], [8.0, 9.424, 12.398], [6.742, 6.724, 6.543], [9.913, 8.779, 6.474], [4.023, 2.496, 7.858], [6.051, 0.058, 10.943], [7.822, 1.54, 12.137], [4.89, 7.341, 13.187], [8.578, 4.867, 11.371], [6.857, 8.356, 6.786], [2.916, 4.686, 9.509], [1.688, 7.492, 9.811], [9.477, 3.83, 9.068], [4.194, 6.392, 10.855], [1.055, 6.288, 7.352], [0.622, 6.733, 10.766], [9.197, 4.319, 12.776], [1.317, 7.613, 8.242], [4.81, 7.693, 11.597], [0.813, 2.128, 5.511], [6.121, 0.157, 13.684], [2.126, 0.716, 7.404], [2.759, 3.474, 11.919], [0.64, 3.51, 18.199], [6.137, 9.443, 5.79], [7.637, 6.19, 9.288], [10.044, 6.296, 9.658], [4.431, 0.161, 11.055], [10.026, 2.938, 12.4], [0.274, 1.758, 16.095], [5.452, 5.758, 6.913], [6.948, 0.181, 12.302], [3.242, 7.932, 6.122], [4.287, 6.706, 6.306], [6.243, 7.809, 10.867], [4.372, 2.923, 6.315], [5.309, 5.519, 8.52], [1.963, 4.095, 10.69], [5.837, 8.271, 15.489], [6.609, 1.81, 18.532], [7.996, 0.179, 18.424], [2.581, 3.387, 21.829], [4.331, 4.801, 22.315], [4.483, 5.824, 18.39], [9.724, 3.566, 19.727], [4.33, 10.048, 22.328], [6.085, 5.913, 22.035], [6.186, 8.338, 19.678], [9.58, 3.383, 21.833], [0.83, 4.798, 22.315], [2.62, 8.385, 19.716], [4.347, 4.612, 20.132], [2.58, 0.661, 22.032], [9.313, 7.402, 19.827], [4.33, 8.674, 23.8], [0.706, 0.787, 18.847], [7.827, 3.426, 23.788], [4.227, 0.538, 18.33], [9.581, 5.643, 18.865], [9.582, 2.132, 23.417], [2.58, 8.635, 21.845], [4.327, 3.429, 23.786], [0.832, 10.047, 22.328], [0.908, 2.126, 20.294], [8.232, 6.445, 15.868], [2.403, 1.704, 18.078], [1.014, 5.715, 18.14], [4.294, 9.788, 20.004], [7.833, 4.799, 22.318], [0.83, 6.233, 23.846], [0.576, 7.273, 16.763], [4.331, 0.99, 23.845], [6.078, 3.389, 21.831], [6.078, 8.636, 21.845], [1.019, 4.714, 20.236], [7.805, 4.088, 20.183], [0.831, 0.989, 23.847], [0.834, 3.427, 23.786], [4.697, 5.824, 15.456], [2.581, 7.38, 23.424], [4.272, 2.067, 19.686], [7.836, 6.233, 23.849], [9.58, 0.656, 22.037], [6.083, 0.661, 22.035], [8.187, 9.321, 15.784], [7.65, 9.885, 20.216], [9.24, 1.675, 19.093], [1.062, 9.871, 20.167], [9.582, 5.911, 22.031], [9.579, 8.632, 21.844], [4.331, 6.234, 23.844], [5.966, 3.292, 19.77], [7.829, 10.046, 22.33], [6.081, 2.137, 23.416], [6.075, 7.057, 17.908], [2.497, 3.244, 19.655], [8.502, 3.844, 16.719], [8.2, 3.98, 14.04], [2.582, 2.137, 23.414], [2.461, 9.632, 17.952], [2.58, 5.913, 22.03], [0.001, 7.815, 11.792], [4.555, 0.532, 16.372], [6.215, 10.37, 15.609], [7.831, 0.988, 23.85], [9.582, 7.379, 23.424], [0.831, 8.674, 23.8], [6.083, 7.382, 23.426], [0.934, 7.28, 19.592], [7.826, 8.673, 23.802], [6.131, 9.758, 17.976], [7.422, 7.738, 16.723], [5.814, 2.942, 15.63], [5.859, 4.264, 17.99], [9.37, 9.173, 11.279], [2.855, 7.108, 17.855], [4.514, 3.989, 14.986], [2.816, 4.582, 18.025], [4.391, 7.241, 19.878], [10.078, 0.382, 11.368], [3.219, 7.96, 15.16], [9.555, 0.761, 13.906], [1.137, 5.32, 11.355], [1.934, 8.42, 16.458], [4.001, 9.131, 11.477], [7.028, 2.947, 16.941], [7.523, 7.022, 20.388], [9.737, 0.148, 15.664], [7.748, 1.137, 16.386], [1.387, 3.142, 16.492], [9.892, 10.26, 17.636], [8.372, 8.315, 18.267], [0.519, 4.73, 16.111], [2.921, 3.308, 15.456], [9.222, 4.982, 15.295], [0.809, 9.602, 15.435]]}, "structure_after_r2SCAN": {"cell_angstrom": [10.5, 10.5, 29.0], "elements": "O Si O O O O Si O O O Si O O O Si O O Si O Si O Si O O O Si O Si Si O Si Si O O O O Si O O O O O Si O O O O O Si Si Si Si O O O O O O O O Si O O Si Si Si O O Si O Si O O Hf O Hf Hf Hf Hf O Hf O Hf Hf O O Hf O Hf O Hf O Hf O O Hf O O O Hf O Hf O O O O O O O O O O Hf O O O O O O O O O O O Hf Hf Hf O Hf O O Hf O O O O Hf O Hf O Hf O O O Ti O O Ti O Ti O O O O O O Nb O Ti O Nb O Ti O O O O Ti O", "tags": "0101000010011010010001010111010000100011110111101101010110111110100100111122112212211212121122221111122122211221212221111222122111121211122221211111111111111111111111111", "positions_angstrom": [[2.121, 7.28, 5.15], [7.2, 7.786, 9.479], [10.264, 1.556, 7.885], [4.399, 1.497, 12.05], [2.691, 8.242, 7.639], [8.355, 8.876, 6.704], [4.831, 10.38, 6.034], [0.05, 10.174, 5.924], [5.059, 3.845, 13.195], [6.27, 8.581, 8.272], [0.687, 0.964, 6.661], [3.547, 0.654, 9.824], [1.276, 2.82, 9.964], [10.127, 7.461, 5.521], [9.622, 1.481, 12.296], [0.096, 8.623, 7.937], [5.405, 4.219, 6.3], [4.475, 5.158, 9.857], [1.073, 3.748, 7.49], [0.381, 2.865, 8.644], [3.674, 9.359, 5.455], [8.912, 5.191, 9.802], [3.021, 3.514, 5.627], [8.53, 8.698, 9.722], [0.8, 4.905, 5.166], [5.036, 7.39, 14.762], [10.275, 5.425, 13.564], [4.399, 3.115, 11.925], [0.868, 6.426, 5.734], [5.101, 3.845, 10.627], [1.425, 3.586, 5.914], [3.498, 0.993, 8.256], [4.831, 1.484, 5.559], [4.603, 10.494, 7.626], [8.14, 9.486, 12.287], [6.742, 6.724, 6.543], [9.913, 8.779, 6.474], [4.023, 2.496, 7.858], [6.148, 0.156, 10.895], [8.011, 1.592, 12.06], [5.16, 7.354, 13.156], [8.642, 4.895, 11.398], [6.857, 8.356, 6.786], [2.949, 4.73, 9.52], [1.705, 7.509, 9.806], [9.499, 3.821, 9.094], [4.284, 6.434, 10.865], [1.055, 6.288, 7.352], [0.66, 6.736, 10.77], [9.365, 4.338, 12.752], [1.317, 7.613, 8.242], [4.947, 7.724, 11.59], [0.813, 2.128, 5.511], [6.332, 0.24, 13.626], [2.126, 0.716, 7.404], [2.831, 3.494, 11.911], [1.01, 3.577, 18.089], [6.137, 9.443, 5.79], [7.68, 6.19, 9.275], [10.087, 6.286, 9.662], [4.524, 0.206, 11.052], [10.2, 2.985, 12.296], [0.599, 1.857, 15.937], [5.452, 5.758, 6.913], [7.102, 0.258, 12.217], [3.242, 7.932, 6.122], [4.287, 6.706, 6.306], [6.363, 7.853, 10.848], [4.372, 2.923, 6.315], [5.309, 5.519, 8.52], [2.009, 4.095, 10.684], [6.207, 8.339, 15.41], [6.969, 1.892, 18.423], [8.386, 0.287, 18.324], [2.982, 3.473, 21.718], [4.732, 4.888, 22.204], [4.868, 5.921, 18.276], [10.101, 3.659, 19.616], [4.731, 10.135, 22.218], [6.486, 6.0, 21.924], [6.578, 8.424, 19.584], [9.98, 3.47, 21.722], [1.231, 4.885, 22.204], [3.018, 8.466, 19.621], [4.757, 4.713, 20.024], [2.981, 0.748, 21.922], [9.717, 7.501, 19.742], [4.73, 8.761, 23.689], [1.095, 0.876, 18.755], [8.228, 3.512, 23.677], [4.63, 0.642, 18.258], [9.982, 5.738, 18.776], [9.982, 2.219, 23.306], [2.981, 8.722, 21.734], [4.728, 3.516, 23.675], [1.233, 10.133, 22.218], [1.302, 2.213, 20.189], [8.624, 6.509, 15.815], [2.783, 1.796, 17.982], [1.402, 5.808, 18.046], [4.697, 9.875, 19.904], [8.234, 4.885, 22.208], [1.231, 6.32, 23.735], [0.956, 7.369, 16.691], [4.732, 1.076, 23.734], [6.479, 3.475, 21.72], [6.479, 8.723, 21.734], [1.414, 4.794, 20.123], [8.191, 4.181, 20.066], [1.232, 1.075, 23.736], [1.234, 3.514, 23.675], [5.039, 5.911, 15.46], [2.982, 7.466, 23.313], [4.662, 2.166, 19.601], [8.237, 6.319, 23.738], [9.981, 0.742, 21.926], [6.484, 0.748, 21.924], [8.559, 9.395, 15.679], [8.061, 9.966, 20.102], [9.623, 1.763, 19.006], [1.443, 9.955, 20.062], [9.983, 5.998, 21.92], [9.98, 8.719, 21.733], [4.732, 6.321, 23.733], [6.355, 3.395, 19.656], [8.23, 10.133, 22.22], [6.482, 2.223, 23.305], [6.479, 7.143, 17.831], [2.891, 3.33, 19.558], [8.862, 3.908, 16.713], [8.481, 3.97, 14.079], [2.982, 2.224, 23.304], [2.834, 9.735, 17.866], [2.98, 6.0, 21.919], [0.046, 7.833, 11.779], [4.915, 0.617, 16.303], [6.554, 10.439, 15.537], [8.232, 1.074, 23.739], [9.983, 7.466, 23.313], [1.232, 8.761, 23.689], [6.484, 7.468, 23.315], [1.341, 7.362, 19.509], [8.227, 8.76, 23.691], [6.535, 9.834, 17.873], [7.827, 7.818, 16.657], [6.165, 2.997, 15.486], [6.205, 4.325, 17.856], [9.492, 9.214, 11.162], [3.248, 7.218, 17.762], [4.847, 4.068, 14.944], [3.194, 4.684, 17.945], [4.785, 7.328, 19.781], [10.218, 0.425, 11.207], [3.586, 8.075, 15.11], [9.844, 0.788, 13.773], [1.189, 5.324, 11.344], [2.296, 8.536, 16.386], [4.146, 9.168, 11.506], [7.375, 3.012, 16.812], [7.927, 7.121, 20.283], [10.082, 0.199, 15.54], [8.094, 1.205, 16.278], [1.724, 3.188, 16.395], [10.275, 10.38, 17.505], [8.805, 8.401, 18.157], [0.871, 4.808, 16.008], [3.286, 3.346, 15.414], [9.585, 5.03, 15.26], [1.171, 9.692, 15.326]]}, "run_times": ["melt and quench of 2 cells with the learned potential PET-MAD, 64 runs (169 atoms): 2,472 to 5,498 s each on 4 vCPUs (AMD EPYC, Intel Xeon).", "r²SCAN relaxation, 127 runs (169 atoms): 113 to 826 s each on 16 vCPUs (AMD EPYC, Intel Xeon).", "HSE06 single point, 4 runs (169 atoms): 507 to 950 s each on 16 vCPUs (AMD EPYC, Intel Xeon)."]}